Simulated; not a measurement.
{"formula": "Sr2FeSbO6", "space_group": "I4/m", "property": "magnetic ordering temperature, exchange couplings and magnons", "method": {"name": "r²SCAN linear response, with a classical Monte Carlo", "program": "The DFT code and UppASD 6.0.2", "known_error": "On insulators it came within a fifth of the measured ordering temperature for 10 of 16 in our first test, but within a quarter for only 3 of 11 in a second, where it gave 0.5 to 5 times the measured one."}, "notes": ["These values belong to the calculated collinear order, which may well not be the real one, and another order would have others.", "The spins are turned slightly, with all the electrons free to relax, and the energy is mapped on E = −Σ J e·e over pairs of unit vectors, so a positive J favours parallel spins.", "The response is on a k-mesh of 72 points, with 212 empty bands and a smearing of 0.05 eV.", "The response leaves out the U with which the crystal was relaxed.", "The model leaves out anisotropy, which can hold a collinear order against a small gain.", "The Curie–Weiss temperature is much rougher than an ordering temperature, and can have the wrong sign where couplings compete.", "A coupling's neighbours are the number of such pairs that an atom of its first site has, on average.", "With the same couplings, quantum spins S would have mean-field and Curie–Weiss temperatures (S + 1)/S times as large as these classical ones.", "For Cr, Mn, Fe and Ni, r²SCAN's couplings are about 1.1 to 1.7 times too strong (judging by Alaei et al., arXiv:2504.15764). Classical spins order too low, which partly hides that in the temperature.", "The values leave out spin–orbit coupling.", "The remaining notes are on the crystal's structure and ground state.", "In our tests on oxides, the gap in r²SCAN with a U missed measured ones by 0.5 eV on average, and was about as often too wide as too narrow.", "r²SCAN+U can choose the wrong magnetic order, or give one to a crystal that really has none."], "caution": "Some of these results are doubtful; see the notes after them.", "values": {"neel_temperature_K": null, "mean_field_temperature_K": null, "curie_weiss_temperature_K": -299, "model_keeps_the_order": false, "magnon_bandwidth_meV": null, "mean_spins_with_what_they_induce_μB": {"Fe": 4.92}, "chief_couplings": [{"pair": "Fe–Fe", "distance_Å": 5.58, "neighbours": 4, "spins": "parallel", "J_meV": -7.02}, {"pair": "Fe–Fe", "distance_Å": 5.62, "neighbours": 8, "spins": "opposed", "J_meV": -6.7}, {"pair": "Fe–Fe", "distance_Å": 7.89, "neighbours": 4, "spins": "parallel", "J_meV": 0.57}, {"pair": "Fe–Fe", "distance_Å": 8.0, "neighbours": 2, "spins": "parallel", "J_meV": 0.83}]}, "structure": {"cell": {"a": 5.582, "c": 8.003}, "sites": [["Sr", "4d", 0, 0.5, 0.25], ["Fe", "2a", 0, 0, 0], ["Sb", "2b", 0, 0, 0.5], ["O", "4e", 0, 0, 0.2524], ["O", "8h", 0.2152, 0.2891, 0]], "relaxed_in": "r²SCAN+U (U = 2.5 eV on Fe)", "starting_structure": "a calculated one from the Open Quantum Materials Database"}, "ground_state": {"method": "r²SCAN+U", "program": "dft", "energy_above_hull_meV_per_atom": 0, "magnetic_order": "antiferromagnetic"}, "notes_on_the_results": {"notes": ["In this calculation it is an insulator.", "All of one atom's couplings add up to: Fe +29.0 meV. In such a sum each counts as positive where it favours this order. The model fades them out between 7 and 14 Å, and each sum is of the faded ones, though the chief couplings are given whole. In the model, parallel spins lie 53 meV per spin above this order, with the structure held.", "Cooled in UppASD, the model ends in another collinear order, 1.5 meV per spin below this order. That gain is 9.1% of the cooled state's energy. In that state the Fe–Fe pairs at 5.58 Å that are parallel in this order have a mean cosine of −1.00, and the Fe–Fe pairs at 5.62 Å that are opposed in this order have a mean cosine of 0.00.", "In a classical Monte Carlo (UppASD) the cooled state orders at 59 K, against 123 K in mean field. Since that state isn't the collinear order that was calculated, neither of its temperatures is given as a value. Couplings from small turns may not hold so far from the calculated order, so they suggest only that turning some spins would lower it.", "In our tests this response put near neighbours' couplings up to about 4 meV too far in favour of the order that it started from. With couplings as weak as these, that can decide whether the order is stable, and raise its temperature and its magnons' energies and speeds."]}, "run_times": {"this_property": ["r²SCAN single point (20 atoms, 64 k-points, spin-polarised, light settings): 17 s on 4 vCPUs (AMD EPYC).", "r²SCAN single point with exchange couplings (20 atoms, 72 k-points, spin-polarised): 1.9 min on 16 vCPUs (AMD EPYC).", "UppASD, classical Heisenberg Monte Carlo temperature scan with the model's ground state (2 spins and 86 couplings per cell, supercells of some thousands of spins): 31 s on 16 vCPUs (Intel Xeon).", "Together these used 40 vCPU-minutes."]}}